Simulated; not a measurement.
{"formula": "Cs2TlAgBr6", "space_group": "Fm-3m", "property": "relaxed structure and ground state", "method": {"name": "r²SCANh", "program": "dft", "in_general": "The crystal is relaxed with density functional theory in a plane-wave PAW code, using r²SCANh, a hybrid of r²SCAN with a tenth of exact exchange, with spin. DFT starts from a learned potential's guess (PET-MAD or PET-OMat) where that lies near the starting structure, and from the starting structure too where the guess goes far. A few collinear magnetic orders are tried wherever a moment survives, and the relaxation keeps the starting symmetry unless such an order lowers it. All this is at 0 K, for perfectly ordered crystals, without zero-point energy, spin–orbit coupling, a Hubbard U or long-range dispersion forces. Here r²SCAN relaxes each crystal first and searches its magnetic orders. r²SCANh then relaxes it again on a coarser k-mesh, and its energy is corrected to the usual mesh by the change that r²SCAN shows between the two. That leaves an error of about 2 meV per atom in an insulator, and up to 20 in a metal. Where both functionals give a crystal no moments and a gap of over 0.15 eV, and r²SCAN shows that the coarser mesh displaces its structure, that is corrected in the same way."}, "notes": ["r²SCANh began from r²SCAN's result, and ran on a coarser k-mesh. Its energy is corrected to the usual mesh by the change that r²SCAN shows between the two, which in a metal leaves it uncertain by 5 to 20 meV per atom."], "structure": {"cell": {"a": 11.133}, "sites": [["Cs", "8c", 0.25, 0.25, 0.25], ["Tl", "4a", 0, 0, 0], ["Ag", "4b", 0.5, 0.5, 0.5], ["Br", "24e", 0.2486, 0, 0]], "relaxed_in": "r²SCANh", "starting_structure": "a calculated one from the Materials Project", "before_relaxation": {"space_group": "Fm-3m", "cell": {"a": 11.148}, "sites": [["Cs", "8c", 0.25, 0.25, 0.25], ["Tl", "4a", 0, 0, 0], ["Ag", "4b", 0.5, 0.5, 0.5], ["Br", "24e", 0.2515, 0, 0]]}}, "values": {"volume_Å3_per_atom": 34.49, "density_g_per_cm3": 5.09, "formation_energy_eV_per_atom": -1.243, "band_gap_eV": 0.0, "magnetic_order": "none"}, "notes_on_the_results": {"notes": ["Relaxed Cs₂TlAgBr₆: space group Fm-3m, 10 atoms in the primitive cell, 34.49 Å³ per atom, 5.09 g/cm³", "Neighbours: Cs has 12 Br at 3.94 Å [CsBr₁₂ cuboctahedron]. Tl has 6 Br at 2.77 Å [TlBr₆ octahedron]. Ag has 6 Br at 2.80 Å [AgBr₆ octahedron]. Br has 1 Tl at 2.77 Å, 1 Ag at 2.80 Å (Tl–Br–Ag 180°) and 4 Cs at 3.94 Å.", "Formation energy: −1.243 eV per atom, from bcc Cs (space group Im-3m), hcp Tl (space group P6_3/mmc), fcc Ag (space group Fm-3m) and solid Br₂ (space group Cmce).", "Magnetism: no moments. No lower state with moments came from a search in r²SCAN, or from a start with high spins in r²SCANh.", "r²SCAN had relaxed the crystal to 34.70 Å³ per atom.", "Band gap (r²SCANh): none, so it is a metal."]}, "run_times": {"this_calculation": ["r²SCAN single point, 7 runs (10 atoms): from 4 s (4×4×4 k-mesh, light settings) to 8 s (7×7×7 k-mesh) on 4 vCPUs (AMD EPYC), summing to 40 s.", "r²SCAN relaxation (10 atoms, 5×5×5 k-mesh, 4 steps): 7 s on 4 vCPUs (AMD EPYC).", "r²SCANh single point, 4 runs (10 atoms, 4×4×4 k-mesh): from 56 s to 99 s (spin-polarised) on 16 vCPUs (AMD EPYC), summing to 4.8 min.", "PBEsol+U single point (10 atoms, 2×2×2 k-mesh, spin-polarised): 5 s on 4 vCPUs (AMD EPYC).", "r²SCANh relaxation (10 atoms, 4×4×4 k-mesh, 3 steps): 3.9 min on 16 vCPUs (AMD EPYC).", "Together these used 2.4 vCPU-hours."]}}